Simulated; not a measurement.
{"formula": "Ba2CuMgCr2F14", "space_group": "C2/c", "property": "relaxed structure and formation energy", "method": {"name": "r²SCAN+U (U = 3 eV on Cu and 1 eV on Cr)", "program": "dft", "known_error": "On oxides, oxysalts and halides of mono- and divalent Cu in our tests, each left out of the fit of its elements' energies, it missed measured formation enthalpies by 0.02 eV per atom on average. Its competing phases and elements may have used any of our builds. Put on one zero, their energies agreed within 0.13 meV per atom in nine of ten, but about one magnetic run in fifty ended in another state."}, "notes": ["A learned potential took the relaxation's first steps, and DFT finished it. No distortion of lower symmetry was looked for, except any that an order of spins or orbitals brings, so the crystal may be unstable against one.", "The hull is built from a list of measured and predicted phases of these elements, in the same method. Most of those were relaxed by a learned potential and then loosely by DFT, which in a few left the potential's cell as it was.", "The energies of the metals with a U, and of O₂, F₂ and Cl₂, each have a shift that is fitted to measured formation enthalpies.", "In our tests on fluorides of Cr and Co, the method favoured the metal's higher valence by about 0.2 eV per metal atom, which bears on the energy above the hull.", "A label such as F1 counts that element's sites, in the structure's order.", "In our tests on five chlorides and bromides, the gap in r²SCAN with a U was up to 1.5 eV too narrow. We have tested no fluoride, whose gap may be several eV too narrow.", "r²SCAN+U can choose the wrong magnetic order, or give one to a crystal that really has none."], "caution": "Some of these results are doubtful; see the notes after them.", "values": {"formation_energy_eV_per_atom": -3.367, "energy_above_hull_meV_per_atom": 23, "band_gap_eV": 2.39, "gap_is_direct": true, "least_direct_gap_eV": 2.39, "density_g_per_cm3": 4.7, "volume_Å3_per_atom": 12.95, "magnetic_order": "ferrimagnetic", "kind_of_order_is_decided_in_this_method": false, "net_moment_μB_per_formula_unit": 5.0, "dimensions_of_bonding": 3, "is_polar": false, "nearest_neighbours_Å": {"Cr–F": 1.89, "Cu–F": 1.91, "Mg–F": 2.07, "Ba–F": 2.64}, "neighbours": {"Ba": "10 F at 2.64 to 2.95 Å [1 more F at 3.29 Å]", "Cu": "6 F (2 at 1.91, 2 at 1.95 and 2 at 2.30 Å) [CuF₆ octahedron, uneven bonds, angles 84 to 96°]", "Mg": "8 F (6 at 2.07 to 2.13 and 2 at 2.67 Å)", "Cr": "6 F at 1.89 to 1.93 Å [CrF₆ octahedron, angles 85 to 96°]", "F1 and F4": "1 Cr at 1.90 to 1.93 Å, 1 Mg at 2.07 to 2.13 Å and 1 Ba at 2.76 to 2.95 Å", "F2": "1 Cu at 1.91 Å, 1 Mg at 2.08 Å and 1 Ba at 2.67 Å", "F3": "1 Cr at 1.93 Å, 1 Cu at 1.95 Å (Cr–F–Cu 133°) and 1 Ba at 2.80 Å", "F5": "1 Cr at 1.92 Å, 1 Cu at 2.30 Å (Cr–F–Cu 118°) and 2 Ba at 2.75 and 2.83 Å", "F6": "1 Cr at 1.91 Å, 2 Ba at 2.64 and 2.79 Å and 1 Mg at 2.67 Å", "F7": "1 Cr at 1.89 Å and 2 Ba at 2.67 and 2.91 Å"}, "shortest_distances_of_other_pairs_Å": {"Mg–Cr": 3.36, "Cu–Cr": 3.56, "Ba–Cr": 3.56, "Cu–Mg": 3.61, "Ba–Cu": 3.81}, "lowest_mixture_of_other_formulas": [{"formula": "BaCuCrF7", "space_group": "C2", "share_of_atoms": 0.5, "formation_energy_eV_per_atom": -3.096, "structure_is_by_analogy": true}, {"formula": "BaCrF5", "space_group": "P2_12_12_1", "share_of_atoms": 0.35, "formation_energy_eV_per_atom": -3.615, "structure_is_from": "the Materials Project"}, {"formula": "MgF2", "space_group": "P4_2/mnm", "share_of_atoms": 0.15, "formation_energy_eV_per_atom": -3.849, "structure_is_from": "the Materials Project"}], "energy_above_that_mixture_meV_per_atom": 23}, "structure": {"cell": {"a": 13.908, "b": 5.174, "c": 14.402, "beta": 91.33}, "sites": [["Ba", "8f", 0.1854, 0.4334, 0.1205], ["Cu", "4a", 0, 0, 0], ["Mg", "4e", 0, 0.948, 0.25], ["Cr", "8f", 0.1183, 0.4918, 0.3731], ["F", "8f", 0.0055, 0.3849, 0.6629], ["F", "8f", 0.0508, 0.0651, 0.1218], ["F", "8f", 0.0772, 0.3106, 0.4826], ["F", "8f", 0.1086, 0.1999, 0.2903], ["F", "8f", 0.1352, 0.2135, 0.9526], ["F", "8f", 0.1668, 0.2996, 0.7754], ["F", "8f", 0.2534, 0.0912, 0.5917]], "relaxed_in": "r²SCAN+U (U = 3 eV on Cu and 1 eV on Cr)", "before_relaxation": {"source": "a calculated one from the Materials Project", "space_group": "C2/c", "cell": {"a": 13.957, "b": 5.244, "c": 14.608, "beta": 91.84}, "sites": [["Ba", "8f", 0.1856, 0.424, 0.1234], ["Cu", "4a", 0, 0, 0], ["Mg", "4e", 0, 0.9305, 0.25], ["Cr", "8f", 0.1179, 0.4786, 0.3732], ["F", "8f", 0.0091, 0.3982, 0.6606], ["F", "8f", 0.0474, 0.0594, 0.1232], ["F", "8f", 0.0837, 0.2969, 0.4836], ["F", "8f", 0.11, 0.1889, 0.2889], ["F", "8f", 0.1374, 0.2296, 0.9551], ["F", "8f", 0.1601, 0.3002, 0.7752], ["F", "8f", 0.2482, 0.1002, 0.5967]]}}, "notes_on_the_results": {"notes": ["Through its 10 F, Ba shares a face with 1 Cr, edges with 1 Ba, 1 Cu, 2 Mg and 2 Cr, and corners with 4 Ba, 2 Cu, 1 Mg and 2 Cr. Through its 6 F, Cu shares edges with 2 Ba, and corners with 4 Ba, 2 Mg and 4 Cr. Through its 8 F, Mg shares edges with 4 Ba and 2 Cr, and corners with 2 Ba, 2 Cu and 2 Cr. Through its 6 F, Cr shares a face with 1 Ba, edges with 2 Ba and 1 Mg, and corners with 2 Ba, 2 Cu and 1 Mg.", "The formation energy is relative to bcc Ba, Cu's fitted energy, hcp Mg, Cr's fitted energy and F₂'s fitted energy.", "No other structure of this formula was found to lie lower.", "The magnetic order is undecided, since the lowest states are too close to rank with confidence.", "Occupations of the d shells' natural orbitals, out of 1 for each spin, with U = 1 eV on Cr and 3 eV on Cu: Cu, majority 1.00 × 2, 0.99 × 3 and minority 1.00 × 2, 0.99 × 2, 0.21; Cr, majority 0.98 × 2, 0.97, 0.25, 0.24 and minority 0.20, 0.19, 0.09 × 2, 0.08.", "The electrons with a U may settle in several states, and this is the lowest that a search found in this cell.", "The band gap is direct, at a point near k = (0, 0.48, 0). Both edges of the gap belong to the majority spin. The conduction bands are as low at the zone-boundary point k = (0.5, 0.5, 0), to within 0.01 eV. Here k is in the reciprocal axes of the conventional cell."]}, "run_times": {"relaxation_and_ground_state": ["The learned potential PET-OMat, first guess at the structure, which DFT may not use (40 atoms): 13 s on 4 vCPUs (AMD EPYC).", "r²SCAN+U single point, 27 runs: from 23 s (40 atoms, 12 k-points, spin-polarised, light settings) to 5.3 min (40 atoms, 80 k-points, spin-polarised) on 4 vCPUs, summing to 36 min.", "r²SCAN+U single point (40 atoms, 80 k-points, spin-polarised): 71 s on 16 vCPUs (AMD EPYC).", "r²SCAN+U search for the lowest filling of the orbitals, 2 runs (40 atoms, spin-polarised, light settings): 74 s (9 k-points) and 2.8 min (5 k-points) on 4 vCPUs (Intel Xeon Platinum 8488C).", "r²SCAN+U relaxation (40 atoms, 24 k-points, spin-polarised, 6 steps): 2.1 min on 4 vCPUs (AMD EPYC 9R45).", "r²SCAN+U single point with band energies (40 atoms, 80 k-points, bands at 55 k-points, spin-polarised): 76 s on 16 vCPUs (AMD EPYC).", "r²SCAN+U single point with band energies (40 atoms, 80 k-points, bands at 48 k-points, spin-polarised): 5 s on one H100 GPU.", "Together these used 3.5 vCPU-hours and 5 s of an H100."]}}